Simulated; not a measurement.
{"material": "Sr(001) on MoSi₂(001) (molybdenum disilicide structure)", "family": "metal films on ceramics with which they would react", "design": {"metal": "Sr(001)", "substrate": "MoSi2(001)"}, "interface": "Sr(001) on MoSi₂(001) (molybdenum disilicide structure)", "metal_structure": "fcc", "model": "A clean film on a clean face, at 0 K. It is strained to a common cell with at least six of its atoms to a layer, and never to a smaller one or a multiple of that, even where the two lattices match, so it usually meets the face at many different sites. The work of adhesion is the work to part them, or twice the metal's surface energy if that is less. The contact angle follows from it by the Young–Dupré equation.", "method": "r²SCAN+rVV10 with PAW at 450 eV, in the DFT code. The learned potential PET-MAD searched for the face's reconstruction and the film's placing, and DFT relaxed the lowest that it found, with the ceramic's lower half held and the film's outer layers rigid. There is no dipole correction. Each material's crystal and surface energy, and an insulator's band edges, were calculated once beforehand, and aren't among this design's timed runs.", "check_against_measurements": {"summary": "This method failed its check. On 45 pairs that would react, changes in the work of adhesion were 1.3 J/m² from those of liquid drops, mostly read at second hand, where 0.45 was allowed and predicting none gives 0.94. Under half of the large changes had the right sign. The drops' works were divided by 0.78, for temperature. A real drop lies on the products of its reaction, while this film lies on the unreacted crystal. The angle was not scored, and the height and any barrier are unchecked.", "properties": {}}, "known_limit": "The work to part is the strained film's, while the metal's surface energy is the unstrained one. The contact angle, the cap on the work of adhesion and any interface energy therefore mix the two, and may be biased where the strain changes the film's area by over 5%, as it does in this cell. The size of that bias wasn't calculated.", "caution": "Some of these results are doubtful; see the notes after them.", "work_of_adhesion_J_per_m2": 0.84, "work_to_part_J_per_m2": 2.07, "work_to_part_before_sides_relax_J_per_m2": 2.47, "work_to_part_by_PET_MAD_J_per_m2": 1.68, "given_back_as_sides_relax_J_per_m2": {"film": 0.2, "ceramic": 0.2}, "contact_angle_degrees": 0, "metal_surface_energy_J_per_m2": 0.42, "ceramic_surface_energy_mean_of_both_faces_J_per_m2": 2.74, "first_layer_above_highest_ceramic_atom_angstrom": 2.17, "first_layer_to_nearest_ceramic_atom": {"Sr–Si": {"least_angstrom": 2.93, "mean_angstrom": 2.99, "film_atoms": 8, "film_atoms_near_the_least": 8, "near_means_within_angstrom": 0.35}, "Sr–Mo": {"least_angstrom": 3.64, "mean_angstrom": 3.69, "film_atoms": 8, "film_atoms_near_the_least": 8, "near_means_within_angstrom": 0.35}}, "in_the_top_angstrom_of_a_cell_of_the_bare_face": "1 Si", "area_angstrom2": 132.8, "film_principal_strains": [-0.0499, -0.0499], "angle_as_laid_between_film_shortest_in_plane_bond_and_face_shortest_repeat_degrees": 11.3, "k_mesh": [2, 2, 1], "crystals": ["MoSi₂ is indexed in I4/mmm, with a = 3.197 Å, c = 7.811 Å, as DFT relaxed it. It started from the Crystallography Open Database's entry 1010282, which PET-MAD relaxed first."], "structure_relaxed_by_PET_MAD": {"cell_angstrom": [[-9.59, -6.393, 0.0], [6.393, -9.59, 0.0], [0.0, 0.0, 33.406]], "elements": ["Si", "Si", "Si", "Si", "Si", "Si", "Si", "Si", "Si", "Si", "Si", "Si", "Si", "Mo", "Mo", "Mo", "Mo", "Mo", "Mo", "Mo", "Mo", "Mo", "Mo", "Mo", "Mo", "Mo", "Si", "Si", "Si", "Si", "Si", "Si", "Si", "Si", "Si", "Si", "Si", "Si", "Si", "Si", "Si", "Si", "Si", "Si", "Si", "Si", "Si", "Si", "Si", "Si", "Si", "Si", "Mo", "Mo", "Mo", "Mo", "Mo", "Mo", "Mo", "Mo", "Mo", "Mo", "Mo", "Mo", "Mo", "Si", "Si", "Si", "Si", "Si", "Si", "Si", "Si", "Si", "Si", "Si", "Si", "Si", "Si", "Si", "Si", "Si", "Si", "Si", "Si", "Si", "Si", "Si", "Si", "Si", "Si", "Mo", "Mo", "Mo", "Mo", "Mo", "Mo", "Mo", "Mo", "Mo", "Mo", "Mo", "Mo", "Mo", "Si", "Si", "Si", "Si", "Si", "Si", "Si", "Si", "Si", "Si", "Si", "Si", "Si", "Sr", "Sr", "Sr", "Sr", "Sr", "Sr", "Sr", "Sr", "Sr", "Sr", "Sr", "Sr", "Sr", "Sr", "Sr", "Sr", "Sr", "Sr", "Sr", "Sr", "Sr", "Sr", "Sr", "Sr", "Sr", "Sr", "Sr", "Sr", "Sr", "Sr", "Sr", "Sr"], "positions_angstrom": [[-4.795, -7.992, 5.5], [-4.795, -4.795, 5.5], [-1.598, -11.188, 5.5], [-1.598, -7.992, 5.5], [-1.598, -4.795, 5.5], [-1.598, -1.598, 5.5], [1.598, -11.188, 5.5], [1.598, -7.992, 5.5], [1.598, -4.795, 5.5], [-7.992, -7.992, 5.5], [-1.598, -14.385, 5.5], [4.795, -7.992, 5.5], [-4.795, -11.188, 5.5], [-6.393, -9.59, 6.724], [-6.393, -6.393, 6.724], [-3.197, -12.787, 6.724], [-3.197, -9.59, 6.724], [-3.197, -6.393, 6.724], [-3.197, -3.196, 6.724], [0.0, -12.787, 6.724], [0.0, -9.59, 6.724], [0.0, -6.393, 6.724], [0.0, -3.196, 6.724], [-3.197, -15.983, 6.724], [3.197, -9.59, 6.724], [3.197, -6.393, 6.724], [-4.795, -7.992, 8.0], [-4.795, -4.795, 8.0], [-1.598, -11.188, 8.0], [-1.598, -7.992, 8.0], [-1.598, -4.795, 8.0], [-1.598, -1.598, 8.0], [1.599, -11.188, 8.0], [1.599, -7.992, 8.0], [1.599, -4.795, 8.0], [-7.992, -7.992, 8.0], [-1.598, -14.385, 8.0], [4.795, -7.992, 8.0], [-4.795, -11.188, 8.0], [-6.393, -9.59, 9.302], [-6.393, -6.393, 9.302], [-3.196, -12.787, 9.302], [-3.196, -9.59, 9.302], [-3.196, -6.393, 9.302], [-3.196, -3.196, 9.302], [0.0, -12.787, 9.302], [0.0, -9.59, 9.302], [0.0, -6.393, 9.302], [0.0, -3.196, 9.302], [-9.59, -6.393, 9.302], [3.197, -9.59, 9.302], [3.197, -6.393, 9.302], [-4.795, -7.992, 10.603], [-4.795, -4.795, 10.603], [-1.598, -11.188, 10.603], [-1.598, -7.992, 10.603], [-1.598, -4.795, 10.603], [-1.598, -1.598, 10.603], [1.598, -11.188, 10.603], [1.598, -7.992, 10.603], [1.598, -4.795, 10.603], [-7.992, -7.992, 10.603], [-1.598, -14.385, 10.603], [4.795, -7.992, 10.603], [-4.795, -11.188, 10.603], [-6.383, -9.588, 11.898], [-6.385, -6.383, 11.887], [-3.192, -12.778, 11.903], [-3.19, -9.594, 11.903], [-3.205, -6.402, 11.887], [-3.207, -3.196, 11.898], [-0.008, -12.782, 11.902], [-0.005, -9.597, 11.903], [0.0, -6.403, 11.898], [-0.0, -3.196, 11.854], [-9.591, -6.382, 11.898], [3.187, -9.58, 11.887], [3.206, -6.401, 11.887], [-4.787, -8.002, 13.232], [-4.802, -4.783, 13.233], [-1.598, -11.189, 13.266], [-1.592, -7.998, 13.247], [-1.611, -4.815, 13.191], [-1.618, -1.586, 13.19], [1.593, -11.195, 13.246], [1.587, -7.999, 13.233], [1.617, -4.808, 13.191], [-7.98, -7.97, 13.191], [-1.604, -14.38, 13.247], [4.806, -7.984, 13.232], [-4.79, -11.182, 13.247], [-6.385, -9.583, 14.531], [-6.394, -6.393, 14.442], [-3.192, -12.788, 14.49], [-3.198, -9.595, 14.49], [-3.196, -6.392, 14.441], [-3.203, -3.202, 14.533], [0.003, -12.782, 14.488], [-0.004, -9.589, 14.49], [0.006, -6.402, 14.532], [0.001, -3.196, 14.339], [-9.596, -6.386, 14.533], [3.198, -9.591, 14.44], [3.196, -6.391, 14.443], [-4.764, -7.872, 15.795], [-4.823, -4.913, 15.795], [-1.598, -11.188, 15.881], [-1.685, -7.984, 15.818], [-1.473, -4.69, 15.692], [-1.497, -1.717, 15.69], [1.61, -11.102, 15.817], [1.716, -8.02, 15.795], [1.499, -4.675, 15.687], [-8.11, -8.093, 15.69], [-1.51, -14.39, 15.818], [4.677, -7.967, 15.794], [-4.804, -11.272, 15.819], [-7.034, -12.329, 18.104], [-6.85, -7.024, 18.102], [-5.766, -16.439, 18.102], [-3.29, -13.199, 18.142], [-3.61, -9.505, 18.142], [-12.336, -12.154, 18.099], [0.405, -12.866, 18.138], [-9.511, -15.572, 18.14], [-10.378, -13.572, 21.673], [-9.59, -9.585, 21.321], [-7.183, -18.385, 21.675], [-6.39, -14.383, 21.701], [-5.6, -10.383, 21.68], [-4.791, -6.393, 21.702], [-2.398, -15.187, 21.68], [-1.595, -11.185, 21.656], [-7.986, -11.982, 24.873], [-7.187, -7.986, 24.873], [-4.789, -16.777, 24.873], [-3.99, -12.781, 24.873], [-3.191, -8.785, 24.873], [-11.982, -11.183, 24.873], [0.006, -13.58, 24.873], [-8.785, -15.978, 24.873], [-10.383, -13.58, 27.906], [-9.584, -9.585, 27.906], [-7.187, -18.376, 27.906], [-6.387, -14.38, 27.906], [-5.588, -10.384, 27.906], [-4.789, -6.388, 27.906], [-2.392, -15.179, 27.906], [-1.592, -11.183, 27.906]]}, "structure_relaxed_by_DFT": {"cell_angstrom": [[-9.59, -6.393, 0.0], [6.393, -9.59, 0.0], [0.0, 0.0, 33.406]], "elements": ["Si", "Si", "Si", "Si", "Si", "Si", "Si", "Si", "Si", "Si", "Si", "Si", "Si", "Mo", "Mo", "Mo", "Mo", "Mo", "Mo", "Mo", "Mo", "Mo", "Mo", "Mo", "Mo", "Mo", "Si", "Si", "Si", "Si", "Si", "Si", "Si", "Si", "Si", "Si", "Si", "Si", "Si", "Si", "Si", "Si", "Si", "Si", "Si", "Si", "Si", "Si", "Si", "Si", "Si", "Si", "Mo", "Mo", "Mo", "Mo", "Mo", "Mo", "Mo", "Mo", "Mo", "Mo", "Mo", "Mo", "Mo", "Si", "Si", "Si", "Si", "Si", "Si", "Si", "Si", "Si", "Si", "Si", "Si", "Si", "Si", "Si", "Si", "Si", "Si", "Si", "Si", "Si", "Si", "Si", "Si", "Si", "Si", "Mo", "Mo", "Mo", "Mo", "Mo", "Mo", "Mo", "Mo", "Mo", "Mo", "Mo", "Mo", "Mo", "Si", "Si", "Si", "Si", "Si", "Si", "Si", "Si", "Si", "Si", "Si", "Si", "Si", "Sr", "Sr", "Sr", "Sr", "Sr", "Sr", "Sr", "Sr", "Sr", "Sr", "Sr", "Sr", "Sr", "Sr", "Sr", "Sr", "Sr", "Sr", "Sr", "Sr", "Sr", "Sr", "Sr", "Sr", "Sr", "Sr", "Sr", "Sr", "Sr", "Sr", "Sr", "Sr"], "positions_angstrom": [[-4.795, -7.992, 5.5], [-4.795, -4.795, 5.5], [-1.598, -11.188, 5.5], [-1.598, -7.992, 5.5], [-1.598, -4.795, 5.5], [-1.598, -1.598, 5.5], [1.598, -11.188, 5.5], [1.598, -7.992, 5.5], [1.598, -4.795, 5.5], [-7.992, -7.992, 5.5], [-1.598, -14.385, 5.5], [4.795, -7.992, 5.5], [-4.795, -11.188, 5.5], [-6.393, -9.59, 6.724], [-6.393, -6.393, 6.724], [-3.197, -12.787, 6.724], [-3.197, -9.59, 6.724], [-3.197, -6.393, 6.724], [-3.197, -3.196, 6.724], [0.0, -12.787, 6.724], [0.0, -9.59, 6.724], [0.0, -6.393, 6.724], [0.0, -3.196, 6.724], [-3.197, -15.983, 6.724], [3.197, -9.59, 6.724], [3.197, -6.393, 6.724], [-4.795, -7.992, 8.0], [-4.795, -4.795, 8.0], [-1.598, -11.188, 8.0], [-1.598, -7.992, 8.0], [-1.598, -4.795, 8.0], [-1.598, -1.598, 8.0], [1.599, -11.188, 8.0], [1.599, -7.992, 8.0], [1.599, -4.795, 8.0], [-7.992, -7.992, 8.0], [-1.598, -14.385, 8.0], [4.795, -7.992, 8.0], [-4.795, -11.188, 8.0], [-6.393, -9.59, 9.302], [-6.393, -6.393, 9.302], [-3.196, -12.787, 9.302], [-3.196, -9.59, 9.302], [-3.196, -6.393, 9.302], [-3.196, -3.196, 9.302], [0.0, -12.787, 9.302], [0.0, -9.59, 9.302], [0.0, -6.393, 9.302], [0.0, -3.196, 9.302], [-9.59, -6.393, 9.302], [3.197, -9.59, 9.302], [3.197, -6.393, 9.302], [-4.795, -7.992, 10.603], [-4.795, -4.795, 10.603], [-1.598, -11.188, 10.603], [-1.598, -7.992, 10.603], [-1.598, -4.795, 10.603], [-1.598, -1.598, 10.603], [1.598, -11.188, 10.603], [1.598, -7.992, 10.603], [1.598, -4.795, 10.603], [-7.992, -7.992, 10.603], [-1.598, -14.385, 10.603], [4.795, -7.992, 10.603], [-4.795, -11.188, 10.603], [-6.386, -9.591, 11.924], [-6.383, -6.386, 11.912], [-3.192, -12.783, 11.928], [-3.192, -9.595, 11.928], [-3.206, -6.401, 11.912], [-3.204, -3.196, 11.924], [-0.004, -12.782, 11.928], [-0.004, -9.594, 11.928], [-0.0, -6.401, 11.924], [0.0, -3.197, 11.873], [-9.589, -6.386, 11.924], [3.189, -9.58, 11.912], [3.204, -6.404, 11.912], [-4.779, -7.999, 13.248], [-4.811, -4.788, 13.248], [-1.598, -11.188, 13.272], [-1.604, -7.999, 13.255], [-1.603, -4.81, 13.203], [-1.614, -1.593, 13.203], [1.591, -11.182, 13.255], [1.591, -8.008, 13.248], [1.614, -4.8, 13.203], [-7.986, -7.976, 13.203], [-1.592, -14.378, 13.255], [4.803, -7.976, 13.248], [-4.787, -11.194, 13.255], [-6.387, -9.588, 14.524], [-6.409, -6.411, 14.46], [-3.183, -12.792, 14.507], [-3.203, -9.603, 14.507], [-3.181, -6.375, 14.459], [-3.203, -3.199, 14.524], [0.006, -12.773, 14.507], [-0.013, -9.584, 14.507], [0.003, -6.399, 14.524], [0.0, -3.196, 14.353], [-9.593, -6.387, 14.524], [3.214, -9.606, 14.46], [3.18, -6.378, 14.46], [-4.714, -7.79, 15.854], [-4.874, -4.994, 15.852], [-1.599, -11.188, 15.948], [-1.732, -7.994, 15.86], [-1.468, -4.678, 15.72], [-1.482, -1.728, 15.721], [1.596, -11.056, 15.861], [1.799, -8.07, 15.853], [1.482, -4.665, 15.72], [-8.121, -8.108, 15.72], [-1.466, -14.382, 15.861], [4.596, -7.912, 15.852], [-4.792, -11.32, 15.86], [-7.001, -12.326, 18.117], [-6.853, -7.002, 18.118], [-5.785, -16.442, 18.117], [-3.263, -13.233, 18.118], [-3.643, -9.523, 18.118], [-12.327, -12.179, 18.117], [0.448, -12.854, 18.119], [-9.523, -15.536, 18.117], [-10.38, -13.573, 21.709], [-9.587, -9.584, 21.2], [-7.182, -18.382, 21.709], [-6.388, -14.383, 21.676], [-5.601, -10.384, 21.709], [-4.79, -6.392, 21.676], [-2.395, -15.187, 21.709], [-1.596, -11.183, 21.628], [-7.988, -11.984, 24.875], [-7.188, -7.988, 24.875], [-4.791, -16.779, 24.875], [-3.992, -12.783, 24.875], [-3.192, -8.787, 24.875], [-11.984, -11.185, 24.875], [0.004, -13.582, 24.875], [-8.787, -15.98, 24.875], [-10.385, -13.582, 27.908], [-9.586, -9.586, 27.908], [-7.188, -18.377, 27.908], [-6.389, -14.381, 27.908], [-5.59, -10.386, 27.908], [-4.791, -6.39, 27.908], [-2.393, -15.181, 27.908], [-1.594, -11.185, 27.908]]}, "work_of_adhesion_is_capped": "The calculated work to part is larger than the metal's own work of cohesion, so the work of adhesion is the latter. The work to part is the interface's, and a margin of under about 0.1 J/m² doesn't settle which would break first.", "notes_on_the_results": {"warnings": ["The first layer's atoms have moved sideways against one another by 1.0 Å in rms, so that layer has turned or rearranged under the rest of the film, and the results are for that structure. In PET-MAD this placing takes 1.68 J/m² to part, against a median of 1.68 for all 16.", "The ceramic's top, from which the height is taken, is at its highest Si, and 0.25 Å above the bare face's. Of the atoms in its outer 1 Å, 9 of 13 Si have risen by 0.16 to 0.26 Å. The rest have kept their heights within 0.1 Å.", "By PET-MAD's energies of known phases, these two would react, by 0.23 eV an atom. This is their contact before any new phase has grown."]}, "run_times": ["search of a film's placings with PET-MAD (149 atoms): 201 s on 16 vCPUs (AMD EPYC).", "r²SCAN+rVV10 relaxation of a slab, 5 runs (32 to 149 atoms): 49 to 457 s each on 16 vCPUs (Intel Xeon)."]}